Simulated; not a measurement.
{"formula": "Ag2ZnSnTe3S", "space_group": "Cm", "property": "Seebeck coefficient against doping and temperature", "of": {"carriers": "electrons"}, "method": {"name": "Boltzmann equation at a constant relaxation time, on r²SCAN's bands with spin–orbit coupling and without rVV10", "program": "The DFT code and BoltzTraP2 26.3.1", "known_error": "In our tests on six undoped semimetals at 300 K, it had the wrong sign in four, and missed the measured coefficients by 9 to 177 μV/K. In later tests with the DFT code on ScAs and WSi₂, whose bands overlap by over 1 eV, it had the right signs, and missed their small coefficients by up to 7 μV/K. In our tests on 18 doped crystals with gaps under 1 eV in r²SCAN, it missed 76 measured coefficients by 24 μV/K in the median, and nine in ten by under 100."}, "notes": ["BoltzTraP2 interpolated the bands from 514 k-points that symmetry leaves distinct, and misses further points near the edges by about 3 meV.", "The undoped values hang on the gap, and the coefficient above all on the assumption that electrons and holes have the same relaxation time.", "Each mass is that of one parabolic band with as many electrons and the same conductivity or Seebeck coefficient. Those are of the electrons alone, and count the undoped crystal's own among them.", "The values without an axis are for grains of all orientations side by side. In so low a symmetry the axes are the conductivity's principal ones, which are found anew at each doping and temperature.", "While one sign of carrier conducts, the coefficient depends on how the relaxation time changes with energy, and not on its length. The second set of values has scattering in proportion to the density of states, which in doped crystals missed measurements by more, nearly always falling short, and sometimes had the wrong sign.", "Doping only moves the Fermi level in the static crystal's bands, which is crude at 10²¹ per cm³. Phonon drag and polarons are left out, and whether the crystal can be so doped or so heated isn't calculated.", "The remaining notes are on the crystal's structure and ground state.", "r²SCAN+rVV10 puts Cu's and Ag's filled d levels too high, so such a compound's gap is typically 0.6 to 1.1 eV too narrow, and can close."], "caution": "Some of these results are doubtful; see the notes after them.", "values": {"net_doping_per_cm3": [1e+18, 1e+19, 1e+20, 1e+21], "seebeck_coefficient_microvolt_per_K": {"300 K": [-83, -120, -63, null], "600 K": [-45, -106, -116, null], "900 K": [-35, -58, -138, null]}, "seebeck_coefficient_with_scattering_by_density_of_states_microvolt_per_K": {"300 K": [-62, 11, -6, null], "600 K": [-45, -33, -11, null], "900 K": [-43, -40, -21, null]}, "seebeck_coefficient_by_axis_microvolt_per_K": {"best conducting": {"300 K": [-31, -105, -59, null], "600 K": [50, -34, -110, null], "900 K": [69, 42, -108, null]}, "second": {"300 K": [-160, -130, -69, null], "600 K": [-194, -196, -131, null], "900 K": [-201, -203, -178, null]}, "third": {"300 K": [-121, -134, -59, null], "600 K": [-90, -132, -104, null], "900 K": [-72, -87, -120, null]}}, "conductivity_over_relaxation_time_1e18_per_ohm_m_s": {"300 K": [0.5, 1.5, 9.2, null], "600 K": [1.8, 2.2, 8.5, null], "900 K": [4.4, 4.5, 8.2, null]}, "conductivity_over_relaxation_time_by_axis_1e18_per_ohm_m_s": {"best conducting": {"300 K": [0.81, 2.0, 11, null], "600 K": [2.9, 3.0, 9.7, null], "900 K": [6.8, 6.7, 9.8, null]}, "second": {"300 K": [0.41, 1.5, 10, null], "600 K": [1.5, 2.0, 9.7, null], "900 K": [3.6, 4.0, 9.5, null]}, "third": {"300 K": [0.28, 1.1, 6.8, null], "600 K": [1.2, 1.5, 6.0, null], "900 K": [2.7, 2.9, 5.4, null]}}, "undoped_seebeck_coefficient_microvolt_per_K": {"300 K": -35, "600 K": -37, "900 K": -32}, "undoped_seebeck_coefficient_with_scattering_by_density_of_states_microvolt_per_K": {"300 K": -77, "600 K": -47, "900 K": -43}, "undoped_seebeck_coefficient_by_axis_microvolt_per_K": {"best conducting": {"300 K": 25, "600 K": 60, "900 K": 72}, "second": {"300 K": -147, "600 K": -193, "900 K": -201}, "third": {"300 K": -76, "600 K": -83, "900 K": -70}}, "undoped_conductivity_over_relaxation_time_1e18_per_ohm_m_s": {"300 K": 0.44, "600 K": 1.8, "900 K": 4.4}, "undoped_conductivity_over_relaxation_time_by_axis_1e18_per_ohm_m_s": {"best conducting": {"300 K": 0.77, "600 K": 2.9, "900 K": 6.8}, "second": {"300 K": 0.33, "600 K": 1.4, "900 K": 3.6}, "third": {"300 K": 0.24, "600 K": 1.2, "900 K": 2.7}}, "undoped_carriers_of_each_sign_per_cm3": {"300 K": 1.3e+18, "600 K": 1e+19, "900 K": 3.4e+19}, "fermi_level_above_the_conduction_band_bottom_eV": {"300 K": [0.03, 0.1, 0.25, null], "600 K": [0.05, 0.07, 0.22, null], "900 K": [0.07, 0.08, 0.19, null]}, "conductivity_mass_in_electron_masses": {"300 K": [0.13, 0.19, 0.31, null], "600 K": [0.23, 0.24, 0.33, null], "900 K": [0.33, 0.33, 0.38, null]}, "seebeck_mass_in_electron_masses": {"300 K": [0.12, 0.22, 0.46, null], "600 K": [0.29, 0.31, 0.48, null], "900 K": [0.44, 0.45, 0.53, null]}, "highest_power_factor_over_relaxation_time_1e10_W_per_m_K2_s": {"300 K": 3.7, "600 K": 12, "900 K": 23}, "doping_at_that_power_factor_per_cm3": {"300 K": 1e+20, "600 K": 2e+20, "900 K": 4e+20}, "seebeck_coefficient_at_that_power_factor_microvolt_per_K": {"300 K": -57, "600 K": -92, "900 K": -101}, "with_a_coefficient_of_at_least_100_microvolt_per_K": {"highest_power_factor_over_relaxation_time_1e10_W_per_m_K2_s": {"300 K": 2.8, "600 K": 12}, "doping_at_that_power_factor_per_cm3": {"300 K": 2e+19, "600 K": 2e+20}, "seebeck_coefficient_at_that_power_factor_microvolt_per_K": {"300 K": -100, "600 K": -100}}, "gap_of_these_bands_eV": 0.02}, "structure": {"cell": {"a": 8.418, "b": 8.656, "c": 7.628, "beta": 123.26}, "sites": [["Ag", "4b", 0, 0.2216, 0], ["Zn", "2a", 0.4659, 0, 0.4602], ["Sn", "2a", 0.9992, 0, 0.4731], ["Te", "2a", 0.6027, 0, 0.2151], ["Te", "4b", 0.1098, 0.262, 0.721], ["S", "2a", 0.1317, 0, 0.2521]], "relaxed_in": "r²SCAN+rVV10", "starting_structure": "a calculated one from the Open Quantum Materials Database"}, "ground_state": {"method": "r²SCAN+rVV10", "program": "dft", "energy_above_hull_meV_per_atom": 100, "magnetic_order": "none"}, "notes_on_the_results": {"notes": ["The undoped crystal's own electrons and holes change the coefficient by 10 μV/K or more up to 10¹⁸ per cm³ at 300 K, up to 10¹⁹ at 600 K and up to 10²⁰ at 900 K, and the second set's often at heavier doping and lower temperature too. Those values hang on the gap, and on giving electrons and holes the same relaxation time. r²SCAN usually makes a gap too narrow. HSE06 gives these bands a gap of 0.39 eV.", "The bands have a gap of 0.02 eV, against a gap of 0.06 eV without spin–orbit coupling. A narrow gap or an overlap can change much with the method, and these results with it.", "Within 0.3 eV of their bottom, the conduction bands have minima at a point near k = (0.01, 0.01, 0.02) (one valley, in one spin–orbit branch), at the zone-boundary point k = (1, 0, −0.5) (one valley, 0.08 eV higher) and at the zone-boundary point k = (0, 1, 0) (one valley, 0.21 eV higher). Here k is in the reciprocal axes of the conventional cell. Valleys with a barrier of under 15 meV between them count as one. Where the coupling parts the spins, a valley that is named for a point may lie beside it.", "If the real crystal has a gap, even HSE06 may leave it too narrow or closed, since the structure was relaxed without one, which can move the bonds that set it.", "A null Seebeck coefficient at one doping is where the Fermi level would lie over 0.5 eV beyond the gap, which wasn't calculated.", "The highest power factor is sought among the dopings of 10¹⁷ to 10²¹ per cm³ that give the coefficient the carriers' own sign, and leave the Fermi level within 0.5 eV of the gap. At 300 and 600 K its coefficient is under 100 μV/K in size, so the carriers' own conduction of heat would leave a poor thermoelectric."]}, "run_times": {"this_property": ["r²SCAN single point (8 atoms, 36 k-points): 5 s on 4 vCPUs (Intel Xeon 6975P-C).", "r²SCAN single point (8 atoms, 384 k-points): 13 s on 16 vCPUs (AMD EPYC).", "r²SCAN single point with band energies (8 atoms, 180 k-points, bands at 289 k-points): 27 s on 16 vCPUs (AMD EPYC).", "r²SCAN single point with band energies (8 atoms, 180 k-points, bands at 30 k-points): 33 s on 4 vCPUs (AMD EPYC).", "r²SCAN+SOC single point with band energies, 4 runs (8 atoms, 245 k-points): from 38 s (bands at 55 k-points) to 1.8 min (bands at 232 k-points) on 16 vCPUs (AMD EPYC), summing to 4.8 min.", "BoltzTraP2, band interpolation and Boltzmann transport (8 atoms, 8 bands, 514 irreducible k-points): 23 s on 4 vCPUs (Intel Xeon).", "BoltzTraP2, band interpolation and search for valleys (8 atoms, 8 bands, 514 irreducible k-points): 21 s on 4 vCPUs (Intel Xeon).", "Together these used 93 vCPU-minutes."]}}